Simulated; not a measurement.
{"formula": "Ti2FeNiIr2Al2", "space_group": "P-4m2", "property": "orbital make-up of the electronic states", "method": {"name": "r²SCAN, with Löwdin's projections of the states", "program": "our DFT code", "known_error": "In our tests on 61 crystals, our DFT code and VASP agreed within 0.05 eV on a centre and 1 point on a share nine times in ten, but another choice of orbitals often changes a share by 10 to 60% of itself, and typically moves a centre by 0.1 eV, or by 0.3 for an early metal's d and 0.7 for a metal's p."}, "notes": ["Our DFT code projects the states on free atoms' orbitals, made orthogonal by Löwdin's method, and our own script averages over energy, so counts and shares are approximate.", "A shell's centre is the mean energy of the middle 80% of its filled states, over all its element's atoms, and its marks are the means around their 10% and 90% points. Its count includes its share of the bonds, so a formally empty shell has one too.", "Energies are from the Fermi level, and states are counted down to −12 eV, or −17 for Ti 3d and Al 3p. A shell may have gaps between its marks, so its centre is a mean and needn't be a level. Weight in a distant band can pull a mark far out, and the centre too.", "Densities of states are of both spins, and are converged to about 5%, except beside narrow peaks and in dips. Those at the Fermi level are averaged over about 0.1 eV, so beside a steep edge they take in its tail.", "The rest of the states lies in shells that aren't named, such as most elements' outer s, or in no orbital, as between the atoms. Most metals' empty p shells aren't projected on, so their neighbours' counts and shares take in part of that weight.", "These states are calculated without spin–orbit coupling, which would split Ir 5d.", "The remaining notes are on the crystal's structure and ground state.", "r²SCAN can give a metal moments that are too large, or that the real one lacks, and can choose the wrong order."], "values": {"filled_shells": {"Ti 3d": {"electrons_per_atom": 2.9, "centre_eV": -2.87, "lower_mark_eV": -5.6, "upper_mark_eV": -0.8}, "Fe 3d": {"electrons_per_atom": 7.0, "centre_eV": -1.77, "lower_mark_eV": -3.9, "upper_mark_eV": -0.7}, "Ni 3d": {"electrons_per_atom": 8.9, "centre_eV": -2.25, "lower_mark_eV": -3.9, "upper_mark_eV": -1.0}, "Ir 5d": {"electrons_per_atom": 8.1, "centre_eV": -3.78, "lower_mark_eV": -5.5, "upper_mark_eV": -1.8}, "Al 3p": {"electrons_per_atom": 2.5, "centre_eV": -4.03, "lower_mark_eV": -6.6, "upper_mark_eV": -1.2}}, "states_at_the_fermi_level_per_eV_per_atom": 0.41, "mean_states_per_eV_per_atom_in_ranges_from_the_fermi_level": {"−1.5 to 0 eV": 0.65, "−0.3 to 0 eV": 0.51, "0 to 0.3 eV": 0.43, "0 to 1.5 eV": 0.55}, "shares_at_the_fermi_level_percent": {"Ti 3d": 24, "Ni 3d": 22, "Fe 3d": 17, "Ir 5d": 17, "Al 3p": 11, "the rest": 9}, "states_at_the_fermi_level_per_eV_per_atom_of_its_element": {"Ti 3d": 0.4, "Fe 3d": 0.58, "Ni 3d": 0.71, "Ir 5d": 0.28, "Al 3p": 0.19}}, "structure": {"cell": {"a": 4.251, "c": 5.94}, "sites": [["Ti", "2g", 0, 0.5, 0.2454], ["Fe", "1a", 0, 0, 0], ["Ni", "1c", 0.5, 0.5, 0.5], ["Ir", "1b", 0.5, 0.5, 0], ["Ir", "1d", 0, 0, 0.5], ["Al", "2g", 0, 0.5, 0.7497]], "relaxed_in": "r²SCAN", "starting_structure": "a calculated one from the Open Quantum Materials Database"}, "ground_state": {"method": "r²SCAN", "program": "our DFT code", "energy_above_hull_meV_per_atom": 0, "magnetic_order": "antiferromagnetic"}, "notes_on_the_results": {"notes": ["Within 1.5 eV of the Fermi level the density of states, per eV and atom and averaged over about 0.1 eV, is highest (1.11) at the upper end of that range. Within 1.5 eV of the Fermi level it is lowest (0.14) at +1.00 eV."]}, "run_times": {"this_property": ["Our DFT code, r²SCAN single point with density of states, 2 runs (16 atoms, 12×12×12 k-mesh for the density of states, spin-polarised): 2.4 min (7×7×7 k-mesh) and 4.1 min (10×10×10 k-mesh) on 16 vCPUs (AMD EPYC)."]}}